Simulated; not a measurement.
{"formula": "PrCu4Al8", "space_group": "I4/mmm", "property": "Bader charges", "method": {"name": "r²SCAN, with Bader's analysis of the density", "program": "our DFT code", "known_error": "In our tests on ten compounds of lanthanides with 4f in the core, our DFT code's charge on the lanthanide was 0.03 to 0.08 e higher than VASP's, and no other element's differed by more."}, "notes": ["Sites are numbered by element in the order of the structure's list, and are given only where an element's atoms differ by 0.05 e or more.", "A Bader charge is not an oxidation state: in a salt it's usually smaller, and in an alloy it also counts how the atoms share the space.", "Our own script averages the atoms' charges, and gives any maximum of the density on a bond between two like atoms of a non-metal or metalloid to those atoms.", "Electrons between the atoms, as in an electride, count as an atom's unless the density has a maximum there.", "The remaining notes are on the crystal's structure and ground state.", "Pr is calculated as trivalent, with its 4f electrons held in the core, so their moment and levels are left out. Its PAW file is pslibrary's, regenerated with an added f projector that was set by agreement with VASP."], "structure": {"cell": {"a": 8.807, "c": 5.136}, "sites": [["Pr", "2a", 0, 0, 0], ["Cu", "8f", 0.25, 0.25, 0.25], ["Al", "8i", 0.3495, 0, 0], ["Al", "8j", 0.2774, 0.5, 0]], "relaxed_in": "r²SCAN", "starting_structure": "a calculated one from the Materials Project"}, "values": {"mean_charges_e": {"Pr": 1.19, "Cu": -1.36, "Al": 0.53}, "charges_of_unlike_sites_e": {"Al1": 0.44, "Al2": 0.62}, "mean_basin_volumes_Å3": {"Pr": 20.1, "Cu": 18.1, "Al": 13.3}}, "ground_state": {"method": "r²SCAN", "program": "our DFT code", "energy_above_hull_meV_per_atom": 1, "magnetic_order_without_4f_moments": "none"}, "run_times": {"this_property": ["Our DFT code, r²SCAN single point with Bader charges (13 atoms, 500 k-points): 40 s on 4 vCPUs (AMD EPYC)."]}}